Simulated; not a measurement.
{"formula": "LaMg3Ag2", "space_group": "C2/m", "property": "optical response and colour of a metal", "method": {"name": "r²SCAN", "program": "dft", "known_error": "In our tests on 21 metals, its reflectance near 633 nm missed the measured one by 4 percentage points in the median, but by 19 to 28 in copper, TiN and AuAl₂, and in an earlier test by 38 in VN."}, "notes": ["The spectrum is that of independent particles, without local fields or spin–orbit coupling. The free electrons' damping isn't calculated, but taken as 0.1 eV. The transitions between bands are smeared by 0.1 eV, and their lifetimes, which would smooth peaks and dips, are left out.", "A reflectance is a flat surface's at normal incidence, and the colour is that of its mirror reflection in daylight. They and ε are means over polarisations. The film is free-standing and has that mean ε, and the sunlight is AM1.5G. The sphere is far smaller than the wavelength, and a value for a range is a mean over photon energy.", "r²SCAN puts the filled d bands of Ag too high, so any transitions from them begin too low, in a true metal by some tenths of an eV. r²SCAN misplaces the f levels of La, so the transitions from or to them are unreliable.", "The lowest plasmon is taken as the first energy at which ε₁ rises through zero with an ε₂ under 2, or under 5 if that zero is sharp. The strongest peak of energy loss can lie far higher. Over 8 eV ε₁ often grazes zero, so the plasmon can be many eV wide, and another zero could have counted. Its energy hasn't been tested against measurement."], "structure": {"cell": {"a": 16.324, "b": 4.631, "c": 8.531, "beta": 117.61}, "sites": [["La", "4i", 0.1441, 0, 0.0601], ["Mg", "4i", 0.0464, 0, 0.3768], ["Mg", "4i", 0.3108, 0, 0.5396], ["Mg", "4i", 0.3991, 0, 0.3034], ["Ag", "4i", 0.201, 0, 0.7113], ["Ag", "4i", 0.4785, 0, 0.8276]], "relaxed_in": "r²SCAN", "starting_structure": "a calculated one from the Alexandria database"}, "values": {"unscreened_plasma_energy_of_free_electrons_eV": 3.81, "least_unscreened_plasma_energy_over_polarisations_eV": 3.08, "polarisation_of_plasmon_and_onset": "in the direction in which the crystal conducts best", "lowest_plasmon_eV": 10.41, "interband_onset_eV": null, "reflectance_percent": {"450 nm": 59, "550 nm": 66, "633 nm": 67, "650 nm": 68}, "permittivity_at_633_nm": {"ε1": -11, "ε2": 14}, "interband_ε2": {"0.5 eV": 119, "0.75 eV": 67, "1 eV": 36, "1.25 eV": 21, "1.5 eV": 17, "2 eV": 13, "3 eV": 7.0, "5 eV": 3.2}, "plasmonic_quality_−ε1/ε2_at_633_nm": 0.8, "colour_CIELAB": {"L*": 85, "a*": -1, "b*": 5, "C*": 5}, "sunlight_absorbed_by_an_opaque_piece_percent": 29, "daylight_through_a_10_nm_film_percent": 33, "width_of_hyperbolic_range_eV": 0.0, "absorption_of_a_small_sphere_in_water_um2_per_um3": {"400 to 700 nm": 25, "700 to 1350 nm": 4.4}, "mean_interband_ε2_from_800_to_2500_nm": 46}, "ground_state": {"method": "r²SCAN", "program": "dft", "energy_above_hull_meV_per_atom": 58, "magnetic_order": "none"}, "notes_on_the_results": {"notes": ["The free electrons' plasma energy is 3.81 eV (4.4 along b, 3.8 at 14° from a and 3.1 at 42° from c). The plasmon is given for light polarised in the direction in which the crystal conducts best. With the transitions between bands, the lowest plasmon lies at 10.41 eV, where that polarisation's ε₁ rises through zero and ε₂, with the free electrons' part, is 0.59.", "For light polarised in the direction in which the crystal conducts best, the ε₂ of the transitions between bands is already over 1 at 0.3 eV, the lowest energy that is looked at, so no onset is given. A clear window, in which it stays under 1 just above the plasmon, is looked for only where the plasmon lies under 5 eV.", "At 633 nm, depending on the polarisation, the reflectance runs from 65 to 71%, a contrast of 6 points.", "The absorption of a small sphere of it in water has no strong, clear peak between 0.5 and 5 eV, but rises to 146 μm² per μm³ by 5 eV. The sphere's plasmon needs ε₁ near −3.5 and a small ε₂.", "The remaining notes are on the crystal's structure and ground state.", "The crystal lies 58 meV per atom above another structure of this formula, one from Alexandria in space group P6/mmm."]}, "run_times": {"this_property": ["r²SCAN single point with independent-particle optics (12 atoms, 225 k-points, 185 bands, k·p interpolation between the k-points): 1.8 min on 16 vCPUs (Intel Xeon)."]}}